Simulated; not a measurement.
{"formula": "AgAuSn4", "space_group": "I-4m2", "property": "optical response and colour of a metal", "method": {"name": "r²SCAN", "program": "dft", "known_error": "In our tests on 21 metals, its reflectance near 633 nm missed the measured one by 4 percentage points in the median, but by 19 to 28 in copper, TiN and AuAl₂, and in an earlier test by 38 in VN."}, "notes": ["The spectrum is that of independent particles, without local fields or spin–orbit coupling. The free electrons' damping isn't calculated, but taken as 0.1 eV. The transitions between bands are smeared by 0.1 eV, and their lifetimes, which would smooth peaks and dips, are left out.", "A reflectance is a flat surface's at normal incidence, and the colour is that of its mirror reflection in daylight. They and ε are means over polarisations. The film is free-standing and has that mean ε, and the sunlight is AM1.5G. The sphere is far smaller than the wavelength, and a value for a range is a mean over photon energy.", "The lowest plasmon is taken as the first energy at which ε₁ rises through zero with an ε₂ under 2, or under 5 if that zero is sharp. The strongest peak of energy loss can lie far higher. Over 8 eV ε₁ often grazes zero, so the plasmon can be many eV wide, and another zero could have counted. Its energy hasn't been tested against measurement.", "The remaining notes are on the crystal's structure and ground state.", "r²SCAN puts grey tin, the reference for Sn, about 0.1 eV per atom too far below white tin, the metal (against the real difference in Mehl et al., arXiv:2010.07168). So a metal's formation energy can be about 0.1 eV too high for each Sn atom, as our fit to measured intermetallics also finds, with a wide scatter. That changes its energy above the hull only where elemental Sn is a competing phase."], "values": {"unscreened_plasma_energy_of_free_electrons_eV": 7.37, "polarisation_of_plasmon_and_onset": "none, as they are those of the mean ε", "lowest_plasmon_eV": 12.93, "interband_onset_eV": null, "reflectance_percent": {"450 nm": 84, "550 nm": 85, "633 nm": 85, "650 nm": 85}, "permittivity_at_633_nm": {"ε1": -35, "ε2": 21}, "interband_ε2": {"0.5 eV": 157, "0.75 eV": 127, "1 eV": 77, "1.25 eV": 45, "1.5 eV": 34, "2 eV": 19, "3 eV": 6.1, "5 eV": 3.6}, "plasmonic_quality_−ε1/ε2_at_633_nm": 1.7, "colour_CIELAB": {"L*": 94, "a*": 0, "b*": 1, "C*": 1}, "sunlight_absorbed_by_an_opaque_piece_percent": 15, "daylight_through_a_10_nm_film_percent": 16, "width_of_hyperbolic_range_eV": 0.0, "absorption_of_a_small_sphere_in_water_um2_per_um3": {"400 to 700 nm": 6.4, "700 to 1350 nm": 1.4}, "mean_interband_ε2_from_800_to_2500_nm": 85}, "structure": {"cell": {"a": 5.713, "c": 8.906}, "sites": [["Ag", "2a", 0, 0, 0], ["Au", "2c", 0, 0.5, 0.25], ["Sn", "4e", 0, 0, 0.3157], ["Sn", "4f", 0, 0.5, 0.5634]], "relaxed_in": "r²SCAN", "starting_structure": "a calculated one from the Alexandria database"}, "ground_state": {"method": "r²SCAN", "program": "dft", "energy_above_hull_meV_per_atom": 152, "magnetic_order": "none"}, "notes_on_the_results": {"notes": ["With the transitions between bands, the lowest plasmon lies at 12.93 eV, where the mean ε₁ rises through zero and ε₂, with the free electrons' part, is 0.70.", "The mean ε₂ of the transitions between bands is already over 1 at 0.3 eV, the lowest energy that is looked at, so no onset is given. A clear window, in which it stays under 1 just above the plasmon, is looked for only where the plasmon lies under 5 eV.", "The absorption of a small sphere of it in water has no strong, clear peak between 0.5 and 5 eV, but rises to 145 μm² per μm³ by 5 eV. The sphere's plasmon needs ε₁ near −3.5 and a small ε₂."]}, "run_times": {"this_property": ["r²SCAN single point with independent-particle optics (6 atoms, 432 k-points, 92 bands, k·p interpolation between the k-points): 49 s on 4 vCPUs (AMD EPYC)."]}}